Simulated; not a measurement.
{"formula": "Tb5Si3B", "space_group": "P6_3/mcm", "property": "Bader charges", "method": {"name": "r²SCAN, with Bader's analysis of the density", "program": "our DFT code", "known_error": "In our tests on ten compounds of lanthanides with 4f in the core, our DFT code's charge on the lanthanide was 0.03 to 0.08 e higher than VASP's, and no other element's differed by more."}, "notes": ["Sites are numbered by element in the order of the structure's list, and are given only where an element's atoms differ by 0.05 e or more.", "A Bader charge is not an oxidation state: in a salt it's usually smaller, and in an alloy it also counts how the atoms share the space.", "Our own script averages the atoms' charges, and gives any maximum of the density on a bond between two like atoms of a non-metal or metalloid to those atoms.", "Electrons between the atoms, as in an electride, count as an atom's unless the density has a maximum there.", "The remaining notes are on the crystal's structure and ground state.", "Tb is calculated as trivalent, with its 4f electrons held in the core, so their moment and levels are left out. Its PAW file is pslibrary's, regenerated with an added f projector that was set by agreement with VASP."], "values": {"mean_charges_e": {"Tb": 1.45, "Si": -1.88, "B": -1.61}, "charges_of_unlike_sites_e": {"Tb1": 1.38, "Tb2": 1.49}, "mean_basin_volumes_Å3": {"Tb": 18.2, "Si": 31.4, "B": 18.5}}, "structure": {"cell": {"a": 8.579, "c": 6.397}, "sites": [["Tb", "4d", "1/3", "2/3", 0], ["Tb", "6g", 0.2393, 0, 0.25], ["Si", "6g", 0.6005, 0, 0.25], ["B", "2b", 0, 0, 0]], "relaxed_in": "r²SCAN", "starting_structure": "a calculated one from the Materials Project"}, "ground_state": {"method": "r²SCAN", "program": "our DFT code", "energy_above_hull_meV_per_atom": 166, "magnetic_order_without_4f_moments": "none"}, "run_times": {"this_property": ["Our DFT code, r²SCAN single point with Bader charges (18 atoms, 288 k-points): 15 s on 16 vCPUs (AMD EPYC)."]}}